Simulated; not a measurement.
{"formula": "Mg6ZrO8", "space_group": "Fm-3m", "property": "point defect", "of": {"defect": "interstitial O"}, "method": {"name": "HSE06 supercell at one k-point, with the atoms held where r²SCAN left them after a search in PBEsol, and corrected for its size", "program": "VASP 6.6.1, with our DFT code for the band gap and the permittivities, and pydefect 0.10.1 for the correction"}, "notes": ["Charges from 0 to −2 were calculated, in a supercell of 90 atoms whose images lie 10.5 Å apart. There, at one mean-value k-point, away from Γ, VASP relaxed eleven defect structures with PBEsol, and then, with r²SCAN, the best at each charge that the defect held. A relaxation stops, often at its first step in the second functional, once it is predicted to gain under 4 meV more in the first or 8 meV in the second, and that gain is counted. One that runs out of steps may have up to 50 meV left. The size correction (after Kumagai and Oba) uses a static permittivity of 12.2.", "The remaining notes are on the crystal's structure and ground state.", "The gap in r²SCAN is typically 20 to 30% too narrow, by our tests."], "caution": "Some of these results are doubtful; see the notes after them.", "values": {"host_band_gap_eV": 6.21, "stable_charges": [0, -1, -2], "further_charges_may_be_stable": true, "transition_levels": [{"charges": "0/-1", "above_valence_band_eV": 2.29, "below_conduction_band_eV": 3.92}, {"charges": "-1/-2", "above_valence_band_eV": 3.64, "below_conduction_band_eV": 2.57}]}, "structure": {"cell": {"a": 8.577}, "sites": [["Mg", "24d", 0, 0.25, 0.25], ["Zr", "4a", 0, 0, 0], ["O", "8c", 0.25, 0.25, 0.25], ["O", "24e", 0.2404, 0, 0]], "relaxed_in": "r²SCAN", "starting_structure": "a guess, made by putting other elements into a structure that a learned potential had relaxed, and scaling its cell"}, "ground_state": {"method": "r²SCAN", "program": "our DFT code", "energy_above_hull_meV_per_atom": 139, "magnetic_order": "none"}, "notes_on_the_results": {"notes": ["The perfect crystal gains by a distortion that a defect or a carrier set off in another calculation, so it is probably unstable at 0 K, and these numbers are for the undistorted form.", "VASP then ran HSE06 on three of the defect's structures and on the perfect cell, with the atoms held. Those are the states that were stable in r²SCAN or might become so, and the hybrid hasn't tested any other charge. The valence-band top is the perfect cell's highest level, moved by r²SCAN's step from its k-point to the true top, and the gap of 6.2 eV is HSE06's by our DFT code.", "As the Fermi level rises through the gap, the defect's charge goes from 0 to −1, then −2. (0/−1) lies 2.29 eV above the valence-band top and 3.92 eV below the conduction-band bottom. (−1/−2) lies 3.64 eV above the valence-band top and 2.57 eV below the conduction-band bottom. No positive state was found to be stable in the gap.", "Counting from the valence-band top, the study from r²SCAN's energies, in the same gap, has (0/−1) at 1.98 eV; (−1/−2) at 3.75 eV.", "At a charge of −2, it has 3 Mg at 1.93 to 2.08 Å, 1 Zr at 2.03 Å and 3 O at 2.30 to 2.34 Å, and one Mg atom has moved 3.0 Å away from it. At a charge of −1, with one unpaired electron and 86% of the atoms' spin on two O, it has 3 O at 2.03 to 2.42 Å, 2 Mg at 2.04 to 2.26 Å and 1 Zr at 2.05 Å, and one Mg atom has moved 3.0 Å away from it. At a charge of 0, it has 1 O at 1.47 Å, and one O atom has moved 0.7 Å away from it.", "At a charge of 0, HSE06 leaves a force of 1.5 eV/Å, net of any in the perfect cell, on an atom, so that state might gain up to some tenths of an eV by relaxing.", "No run was made at a positive charge, since the search stops where PBEsol shows no level of the defect's own for more holes, so such a state isn't ruled out.", "Each charge's spin was chosen at a k-point that splits degenerate levels, and in PBEsol unless another came close there, so a higher one may be the true one. Only its likeliest places were calculated, so a lower one may have been missed. At a charge of −2 and −1 it has pushed one Mg so far that it may have taken that atom's site, and left that atom as the interstitial. The two may then cost less apart. Only the nearest neighbours are listed, so longer bonds may be left out.", "HSE06 often makes so wide a gap too narrow, by a few tenths of an eV or, in the widest, by over 2 eV, so levels may lie further from one edge or both than is given, and one just inside the true gap may be missed."], "on_the_method": {"known_error": "This sort of defect wasn't checked systematically, but donors' levels deeper than 0.1 eV were 0.3 eV from measured ones on average, and anion vacancies' 0.5 eV."}}, "run_times": {"this_property": ["Our DFT code, r²SCAN single point (15 atoms, 4×4×4 k-mesh): 4 s on 4 vCPUs (AMD EPYC).", "Our DFT code, HSE06 single point with band energies (15 atoms, 3×3×3 k-mesh, bands at 1 k-point): 13 s on 16 vCPUs (AMD EPYC).", "Our DFT code, r²SCAN single point with band energies (15 atoms, 5×5×5 k-mesh, bands at 4 k-points): 6 s on 4 vCPUs (AMD EPYC).", "Our DFT code, r²SCAN DFPT Γ-point phonons, permittivity and Born charges with their ground state (15 atoms, 4×4×4 k-mesh, further k-points of its own for the field's response): 17 s on 16 vCPUs (AMD EPYC).", "pydefect, finite-size charge corrections, 9 runs: 2 to 3 s each on 4 vCPUs (AMD EPYC), summing to 19 s.", "Its runs, timed or not, include those on the perfect crystal, and the semilocal search for the defect's structures."]}}